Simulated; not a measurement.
{"subject": "A step of wet etching: the Si–Si bond of SiH₂(OH)–SiH₂F, attacked in water by OH⁻, with 3 further water molecules", "context": "The cluster is a free molecule that stands for one site of silicon, with no lattice to hold it. The etchant is met in TMAH, KOH and ammonia baths. Clusters and etchants are crossed systematically, so this needn't be a workable etch, and one step's rate isn't a film's etch rate.", "cluster_smiles": "O[SiH2:1][SiH2:2]F", "etchant_smiles": "[OH-:3]", "numbered_atoms": "1 is the centre, 2 leaves it, and 3 or an atom like it attacks. Protons on N, O, S and halogens are free to move, so the names are of the starting forms.", "total_charge": -1, "method": {"search": "A learned potential (OrbMol-v2), with a correction for the solvent that we fitted to DFT, searched at random for the complexes, intermediates and saddles, with protons passing directly or by way of the other molecules. It kept only paths on which the named etchant breaks the named bond, though a water may bind the centre too, and which leave the cluster's other bonds whole. So an attack by another of the molecules, on another bond or on a capping group may be faster. Most of that search ran on a quicker network that we taught to copy the potential, which then refined the lowest. All structures are closed shells, so no path by way of radicals, or of the solid's own electrons and holes, was searched.", "structures_and_vibrations": "B3LYP-D4 in PySCF, in a C-PCM continuum of water with SMD's radii (but at least 2 Å for metals), then converged the lowest candidates, followed each saddle downhill to both its ends by relaxations in short steps, and gave the vibrations, by differences of its forces. Its basis is def2-SVP on H to F, and def2-TZVP on heavier atoms without the main groups' f functions, with diffuse functions on N, chalcogens and halogens. Every structure, vibration and energy here is from DFT or beyond. ", "energies": "Final energies are single points by PySCF, in the def2-TZVPD basis with density fitting, in SMD's continuum of water at 25 °C, with SMD18's radii for Br and I and at least 2 Å for each metal. Elements past Kr have def2's scalar-relativistic core potentials, and there is no other relativity, no spin–orbit coupling and no counterpoise correction. The second continuum is C-PCM, with 1.2 times the van der Waals radii (1.32 Å for H, and at least 2.4 Å for metals) and no surface tensions. The values in a vacuum are on the same structures. There most ions with two or more negative charges don't bind their last electrons, which only the basis holds in. CCSD(T) is a composite estimate of its basis limit in a vacuum, with ωB97M-V's solvation energy added: Hartree–Fock in quadruple zeta, MP2's correlation extrapolated from triple and quadruple zeta (both by PySCF), and Psi4's DLPNO-CCSD(T) less its local MP2 in triple zeta, with its normal cut-offs, but for a tight one on pairs and looser ones on triples. The bases are jun-cc-pV(n+d)Z for H, B to F and Al to Cl, cc-pwCVnZ for the d block, and aug-cc-pwCVnZ less its highest diffuse shell for the heavier p block, with core potentials from Cu on. The d block's outer cores and the heavier p block's d shells are correlated, and other cores are frozen. On 14 small reactions of ours, the local approximation was 0.014 eV (0.6% of their mean size) from canonical CCSD(T) on average, and at most 0.04 eV (3%), and bound every complex a little too weakly.", "charges_and_bond_orders": "Charges, Wiberg's bond orders (both in intrinsic atomic orbitals) and frontier levels are ωB97M-V's in SMD. Atoms are numbered by their lines in that point's own structure, and angles are in degrees.", "free_energies": "A free energy adds to each method's energy the zero-point and thermal terms of a rigid rotor and harmonic oscillator, with Grimme's free-rotor entropy for soft modes, at 1 mol/L. Each state is the lowest arrangement that was found for it, with no symmetry number or entropy of conformers, so values are for one bond. Changes of conformer and of hydrogen bonds, the moves of protons away from an intermediate's centre or within the reactants' and products' complexes, and a metal's uptake of water are all taken to be fast.", "barriers_and_rates": "The barrier is the largest rise in free energy along the path, from the separate reactants, their complex, or any intermediate that is reached before that rise's top. B3LYP-D4, with estimated thermal terms, judges which minima off the path are so reached. But where such a minimum seemed deep enough to raise the barrier, and its way in lay within about 30 kJ/mol of that top, ωB97M-V at 25 °C settles it for all methods. Every method's barrier is along the path that is lowest by ωB97M-V, which needn't be its own lowest. Rates are Eyring's, with no tunnelling or recrossing. The continuum is that of pure water at 25 °C at every temperature, which is a rough stand-in for a hot or concentrated bath, and its own entropy is counted in the energy. Bringing molecules together costs a gas's entropy here, so a barrier from the separate reactants probably grows too fast with temperature, by roughly 15 kJ/mol in 100 K, and these rates give no reliable activation energy."}, "known_errors": "These calculations missed their check against measurements, in every method. On 31 measured rates of molecules in water, ωB97M-V's barriers are 13 kJ/mol (17%) off on average, which is over a hundredfold in rate. It orders 49 of 53 clearly different pairs of molecules' rates rightly, but its differences are about as far off as the measured ones are large. Against 19 etch rates of Si, Ge and their compounds, each taken as one site's barrier, it's 27 kJ/mol (30%) off, and orders only 16 of 21 clear pairs rightly, so it doesn't predict selectivities. Its 22 activation energies are 30 kJ/mol (51%) too low on average. No molecule tested an oxidation, fluoride's attack on Si, or any bond of Si or Ge but Si–O, and nothing tested HfO₂, ZrO₂, a low-k film or any III–V compound but AlN. For Si–Si and Si–H bonds, ωB97M-V's barriers are 4 kJ/mol (5%) off on average against five etch rates of silicon, in baths with no oxidant. Water's own path also runs in such a bath, so a barrier above water's doesn't mean that this etchant slows the step. In our own tests, three new searches in place of the one, with an earlier and less thorough way of following them up, moved 102 barriers by 4 kJ/mol (6%) on average, 13 of them by over 10, and by at most 26. Converging and vibrating the structures again in a triple-zeta basis on every atom moved 21 smaller cases' barriers by 1.2 kJ/mol (1.4%) on average, and by at most 4. The forces leave out the grid's response. Adding it, on a finer grid, moved 34 structures' free energies by 0.3 kJ/mol on average (0.4% of a typical barrier), and by at most 3.", "separate_reactants": {"about": "The zero of every level is the cluster alone at 1 mol/L, and the etchant together with its waters at 1 mol/L, each in the continuum.", "cluster": {"centre": "Si2", "centre's_charge": 0.85, "centre's_neighbours": [{"atoms": "Si2–Si3", "group": "SiH₂(F), which leaves", "length_ang": 2.351, "bond_order": 0.95, "charge": 0.91}, {"atoms": "Si2–O1", "group": "OH", "length_ang": 1.664, "bond_order": 0.76, "charge": -0.91, "hydrogen_bonds_accepted": 0, "angle_from_the_leaving_atom": 106}, {"atoms": "Si2–H6", "group": "H", "length_ang": 1.488, "bond_order": 0.9, "charge": -0.17, "angle_from_the_leaving_atom": 109}, {"atoms": "Si2–H7", "group": "H", "length_ang": 1.487, "bond_order": 0.91, "charge": -0.17, "angle_from_the_leaving_atom": 111}], "highest_filled_eV": -10.181, "lowest_empty_eV": 0.688}, "etchant_with_its_waters": {"molecules": "OH⁻ + 3 H₂O", "highest_filled_eV": -9.85}}, "mechanism": "associative: the centre takes a new group, and the bond breaks afterwards", "lowest_path_found": [{"point": "the reactants' complex", "molecules": "Si₂H₄OF⁻ + 4 H₂O", "free_energy_at_25_C_kJ_per_mol": {"ωB97M-V": -13.0, "PBE0-D3(BJ)": -14.1, "r²SCAN-D4": -18.1, "LC-ωPBE-D3(BJ)": -7.3, "CCSD(T)": -14.9, "ωB97M-V in C-PCM": -14.1}, "energy_without_thermal_terms_by_ωB97M-V_kJ_per_mol": -80.0, "centre": "Si2", "centre's_charge": 0.85, "centre's_neighbours": [{"atoms": "Si2–Si3", "group": "SiH₂(F), which leaves", "length_ang": 2.365, "bond_order": 0.91, "charge": 0.82}, {"atoms": "Si2–O1", "group": "O", "length_ang": 1.61, "bond_order": 0.91, "charge": -1.04, "hydrogen_bonds_accepted": 3, "angle_from_the_leaving_atom": 113}, {"atoms": "Si2–H10", "group": "H", "length_ang": 1.498, "bond_order": 0.88, "charge": -0.19, "angle_from_the_leaving_atom": 105}, {"atoms": "Si2–H11", "group": "H", "length_ang": 1.498, "bond_order": 0.88, "charge": -0.2, "angle_from_the_leaving_atom": 106}], "imaginary_modes_counted_as_real_per_cm": ["49i"]}, {"point": "saddle 1", "what": "Between the two ends of its descents, Si2–O8 forms and H9 moves from O8 to O1.", "unstable_mode_per_cm": "93i", "that_mode_mostly_changes": ["Si2–O8", "O8–H9"], "free_energy_at_25_C_kJ_per_mol": {"ωB97M-V": 30.6, "PBE0-D3(BJ)": 34.5, "r²SCAN-D4": 27.5, "LC-ωPBE-D3(BJ)": 37.8, "CCSD(T)": 35.8, "ωB97M-V in C-PCM": 26.2}, "energy_without_thermal_terms_by_ωB97M-V_kJ_per_mol": -40.5, "centre": "Si2", "centre's_charge": 0.85, "centre's_neighbours": [{"atoms": "Si2–Si3", "group": "SiH₂(F), which leaves", "length_ang": 2.341, "bond_order": 0.93, "charge": 0.86}, {"atoms": "Si2–O1", "group": "OH", "length_ang": 1.675, "bond_order": 0.73, "charge": -0.92, "hydrogen_bonds_accepted": 0, "angle_from_the_leaving_atom": 116}, {"atoms": "Si2–O8", "group": "OH", "length_ang": 2.503, "bond_order": 0.13, "charge": -0.92, "hydrogen_bonds_accepted": 2, "angle_from_the_leaving_atom": 74}, {"atoms": "Si2–H10", "group": "H", "length_ang": 1.502, "bond_order": 0.86, "charge": -0.21, "angle_from_the_leaving_atom": 107}, {"atoms": "Si2–H11", "group": "H", "length_ang": 1.483, "bond_order": 0.89, "charge": -0.19, "angle_from_the_leaving_atom": 112}], "other_changing_bonds": [{"atoms": "O8–H9", "length_ang": 2.138, "bond_order": 0}]}, {"point": "intermediate 1", "what": "an adduct", "molecules": "Si₂H₆O₂F⁻ + 3 H₂O", "free_energy_at_25_C_kJ_per_mol": {"ωB97M-V": -10.7, "PBE0-D3(BJ)": -8.5, "r²SCAN-D4": -12.2, "LC-ωPBE-D3(BJ)": -0.7, "CCSD(T)": -4.4, "ωB97M-V in C-PCM": -16.9}, "energy_without_thermal_terms_by_ωB97M-V_kJ_per_mol": -85.3, "centre": "Si2", "centre's_charge": 0.99, "centre's_neighbours": [{"atoms": "Si2–Si3", "group": "SiH₂(F), which leaves", "length_ang": 2.286, "bond_order": 0.95, "charge": 0.69}, {"atoms": "Si2–O1", "group": "OH", "length_ang": 1.711, "bond_order": 0.64, "charge": -0.89, "hydrogen_bonds_accepted": 1, "angle_from_the_leaving_atom": 124}, {"atoms": "Si2–O5", "group": "OH", "length_ang": 1.757, "bond_order": 0.52, "charge": -0.92, "hydrogen_bonds_accepted": 1, "angle_from_the_leaving_atom": 104}, {"atoms": "Si2–H10", "group": "H", "length_ang": 1.662, "bond_order": 0.57, "charge": -0.3, "angle_from_the_leaving_atom": 66}, {"atoms": "Si2–H11", "group": "H", "length_ang": 1.493, "bond_order": 0.85, "charge": -0.23, "angle_from_the_leaving_atom": 115}]}, {"point": "saddle 2", "what": "Between the two ends of its descents, Si2–Si3 breaks.", "unstable_mode_per_cm": "71i", "that_mode_mostly_changes": ["Si2–Si3"], "free_energy_at_25_C_kJ_per_mol": {"ωB97M-V": 9.3, "PBE0-D3(BJ)": 21.2, "r²SCAN-D4": 19.3, "LC-ωPBE-D3(BJ)": 34.8, "CCSD(T)": 20.3, "ωB97M-V in C-PCM": 1.1}, "energy_without_thermal_terms_by_ωB97M-V_kJ_per_mol": -64.6, "centre": "Si2", "centre's_charge": 1.25, "centre's_neighbours": [{"atoms": "Si2–Si3", "group": "SiH₂(F), which leaves", "length_ang": 2.911, "bond_order": 0.37, "charge": 0.31}, {"atoms": "Si2–O1", "group": "OH", "length_ang": 1.682, "bond_order": 0.67, "charge": -0.91, "hydrogen_bonds_accepted": 1, "angle_from_the_leaving_atom": 160}, {"atoms": "Si2–O7", "group": "OH", "length_ang": 1.677, "bond_order": 0.68, "charge": -0.9, "hydrogen_bonds_accepted": 1, "angle_from_the_leaving_atom": 90}, {"atoms": "Si2–H10", "group": "H", "length_ang": 1.487, "bond_order": 0.81, "charge": -0.19, "angle_from_the_leaving_atom": 60}, {"atoms": "Si2–H11", "group": "H", "length_ang": 1.478, "bond_order": 0.85, "charge": -0.21, "angle_from_the_leaving_atom": 85}]}, {"point": "intermediate 2", "what": "an intermediate with the bond broken and a new group on the centre", "molecules": "SiH₄O₂ + SiH₂F⁻ + 3 H₂O", "free_energy_at_25_C_kJ_per_mol": {"ωB97M-V": -19.2, "PBE0-D3(BJ)": -9.3, "r²SCAN-D4": -14.4, "LC-ωPBE-D3(BJ)": 5.4, "CCSD(T)": -8.2, "ωB97M-V in C-PCM": -28.2}, "energy_without_thermal_terms_by_ωB97M-V_kJ_per_mol": -88.5, "centre": "Si2", "centre's_charge": 1.37, "centre's_neighbours": [{"atoms": "Si2–Si3", "group": "SiH₂(F), which leaves", "length_ang": 4.211, "bond_order": 0, "charge": 0.28}, {"atoms": "Si2–O1", "group": "OH", "length_ang": 1.65, "bond_order": 0.76, "charge": -0.92, "hydrogen_bonds_accepted": 1, "angle_from_the_leaving_atom": 44}, {"atoms": "Si2–O5", "group": "OH", "length_ang": 1.643, "bond_order": 0.78, "charge": -0.95, "hydrogen_bonds_accepted": 0, "angle_from_the_leaving_atom": 107}, {"atoms": "Si2–H10", "group": "H", "length_ang": 1.478, "bond_order": 0.89, "charge": -0.2, "angle_from_the_leaving_atom": 144}, {"atoms": "Si2–H11", "group": "H", "length_ang": 1.485, "bond_order": 0.86, "charge": -0.22, "angle_from_the_leaving_atom": 70}], "imaginary_modes_counted_as_real_per_cm": ["30i"]}, {"point": "saddle 3", "what": "Between the two ends of its descents, H9 moves from O1 to Si3.", "unstable_mode_per_cm": "1093i", "that_mode_mostly_changes": ["O1–H9", "Si3–H9"], "free_energy_at_25_C_kJ_per_mol": {"ωB97M-V": -14.7, "PBE0-D3(BJ)": -9.6, "r²SCAN-D4": -20.2, "LC-ωPBE-D3(BJ)": 5.4, "CCSD(T)": -4.0, "ωB97M-V in C-PCM": -22.9}, "energy_without_thermal_terms_by_ωB97M-V_kJ_per_mol": -75.6, "centre": "Si2", "centre's_charge": 1.35, "centre's_neighbours": [{"atoms": "Si2–Si3", "group": "SiH₂(F), which leaves", "length_ang": 3.989, "bond_order": 0, "charge": 0.49}, {"atoms": "Si2–O1", "group": "OH", "length_ang": 1.631, "bond_order": 0.82, "charge": -0.98, "hydrogen_bonds_accepted": 1, "angle_from_the_leaving_atom": 45}, {"atoms": "Si2–O5", "group": "OH", "length_ang": 1.654, "bond_order": 0.75, "charge": -0.95, "hydrogen_bonds_accepted": 0, "angle_from_the_leaving_atom": 102}, {"atoms": "Si2–H10", "group": "H", "length_ang": 1.491, "bond_order": 0.85, "charge": -0.24, "angle_from_the_leaving_atom": 73}, {"atoms": "Si2–H11", "group": "H", "length_ang": 1.483, "bond_order": 0.88, "charge": -0.2, "angle_from_the_leaving_atom": 150}], "other_changing_bonds": [{"atoms": "O1–H9", "length_ang": 1.195, "bond_order": 0.42}, {"atoms": "Si3–H9", "length_ang": 1.87, "bond_order": 0.5}]}, {"point": "the products' complex", "molecules": "SiH₃O₂⁻ + SiH₃F + 3 H₂O", "free_energy_at_25_C_kJ_per_mol": {"ωB97M-V": -107.9, "PBE0-D3(BJ)": -87.6, "r²SCAN-D4": -103.6, "LC-ωPBE-D3(BJ)": -89.4, "CCSD(T)": -103.2, "ωB97M-V in C-PCM": -105.4}, "energy_without_thermal_terms_by_ωB97M-V_kJ_per_mol": -172.7, "centre": "Si2", "centre's_charge": 1.34, "centre's_neighbours": [{"atoms": "Si2–Si3", "group": "SiH₃(F), which leaves", "length_ang": 4.15, "bond_order": 0, "charge": 1.09}, {"atoms": "Si2–O1", "group": "O", "length_ang": 1.593, "bond_order": 1.0, "charge": -1.15, "hydrogen_bonds_accepted": 1}, {"atoms": "Si2–O5", "group": "OH", "length_ang": 1.671, "bond_order": 0.71, "charge": -0.97, "hydrogen_bonds_accepted": 0}, {"atoms": "Si2–H10", "group": "H", "length_ang": 1.502, "bond_order": 0.8, "charge": -0.28}, {"atoms": "Si2–H11", "group": "H", "length_ang": 1.496, "bond_order": 0.84, "charge": -0.25}]}], "barrier": {"at_25_C_kJ_per_mol": {"ωB97M-V": 43.6, "PBE0-D3(BJ)": 48.6, "r²SCAN-D4": 45.6, "LC-ωPBE-D3(BJ)": 45.1, "CCSD(T)": 50.7, "ωB97M-V in C-PCM": 40.3}, "range_over_the_methods_kJ_per_mol": 10.4, "that_range_as_percent_of_ωB97M-V's_barrier": 24, "by_ωB97M-V_it_runs": "from the reactants' complex to saddle 1", "its_parts_by_ωB97M-V_kJ_per_mol": {"energy_in_a_vacuum": 31.6, "the_continuum": 7.9, "zero_point_energy": -1.1, "thermal_enthalpy": -4.0, "minus_T_times_entropy": 9.1}, "the_same_rise_by_the_structures'_B3LYP-D4_kJ_per_mol": 57.5}, "rates": [{"celsius": 25, "barrier_by_ωB97M-V_kJ_per_mol": 43.6, "log10_of_the_rate_per_second_with_1_mol_per_L_of_etchant": {"ωB97M-V": 5.2, "PBE0-D3(BJ)": 4.3, "r²SCAN-D4": 4.8, "LC-ωPBE-D3(BJ)": 4.9, "CCSD(T)": 3.9, "ωB97M-V in C-PCM": 5.7}, "log10_of_the_dilute_rate_constant_from_the_separate_reactants_by_ωB97M-V_L_per_mol_s": 7.4}, {"celsius": 80, "barrier_by_ωB97M-V_kJ_per_mol": 44.8, "log10_of_the_rate_per_second_with_1_mol_per_L_of_etchant": {"ωB97M-V": 6.2, "PBE0-D3(BJ)": 5.5, "r²SCAN-D4": 5.9, "LC-ωPBE-D3(BJ)": 5.7, "CCSD(T)": 5.2, "ωB97M-V in C-PCM": 6.7}}], "net_reaction": {"about": "That bond's reaction with the neutral reagent, between separate molecules in the continuum with no explicit water, each at 1 mol/L but for water, which is pure. Against eight measured equilibria, ωB97M-V's net reactions are 28 kJ/mol (109%) too favourable for the four in which HF replaces a borate's OH, and 6 (47%) off on average for the rest.", "smiles": "O + O[SiH2][SiH2]F >> F[SiH3] + O[SiH2]O", "free_energy_at_25_C_kJ_per_mol": {"ωB97M-V": -127.8, "PBE0-D3(BJ)": -107.3, "r²SCAN-D4": -121.3, "LC-ωPBE-D3(BJ)": -113.4, "CCSD(T)": -123.9, "ωB97M-V in C-PCM": -131.6}, "energy_without_thermal_terms_by_ωB97M-V_kJ_per_mol": -114.4}, "other_saddles_or_held_points": {"about": "These are the structures' own B3LYP-D4 energies, with no thermal terms, above the reactants' complex. None is on the paths above.", "list": [{"between": ["intermediate 1", "a side reaction's product"], "is_a_saddle": true, "energy_kJ_per_mol": 50.7, "changing_bonds_ang": ["Si–O 2.67", "Si–O 2.78"]}]}, "starts_in_the_search": 8594, "series": ["SiH₂(OH) bound to a substituted Si, in which what changes is the group that leaves", "SiH₂(OH)–SiH₂F with each etchant"], "structures_ang": {"the separate cluster": ["O 1.495 1.195 0.272", "Si 0.272 0.236 0.867", "Si -0.855 -0.619 -1.010", "F 0.168 -1.579 -1.859", "H 2.091 1.636 0.898", "H -0.682 1.024 1.694", "H 0.817 -0.864 1.706", "H -2.007 -1.469 -0.621", "H -1.299 0.441 -1.947"], "the reactants' complex": ["O -0.746 -0.242 -0.851", "Si 0.336 -1.429 -0.974", "Si 1.633 -1.697 0.985", "F 2.406 -0.276 1.346", "O -3.216 -0.517 -1.759", "O 0.103 2.242 -1.089", "O 1.018 2.293 1.506", "O -1.322 0.564 1.666", "H -3.763 -0.657 -0.973", "H -0.274 -2.776 -1.213", "H 1.318 -1.222 -2.087", "H 2.729 -2.695 0.844", "H 0.864 -2.029 2.213", "H -2.282 -0.425 -1.406", "H 0.775 2.266 -1.785", "H -0.214 1.286 -1.058", "H 0.763 2.345 0.552", "H 1.628 1.537 1.545", "H -1.162 0.232 0.743", "H -0.592 1.200 1.796"], "saddle 1": ["O -1.568 -1.427 -1.463", "Si -0.255 -1.780 -0.484", "Si 1.850 -1.309 -1.393", "F 1.697 -0.357 -2.729", "O -0.863 1.519 2.897", "O 1.429 1.489 1.295", "O -2.331 1.429 0.505", "O -0.107 0.715 -0.632", "H -1.616 -0.463 -1.584", "H -0.386 -3.275 -0.428", "H -0.369 -1.350 0.932", "H 2.757 -0.591 -0.464", "H 2.588 -2.496 -1.912", "H -1.487 1.480 2.138", "H 0.869 1.181 0.494", "H 2.083 0.788 1.431", "H -2.919 0.665 0.421", "H -1.482 1.164 0.006", "H 0.094 1.126 -1.485", "H 0.016 1.491 2.453"], "intermediate 1": ["O -1.897 1.168 0.022", "Si -1.616 -0.464 0.453", "Si 0.110 -1.175 1.772", "F 1.438 -2.081 1.273", "O -1.084 -0.867 -1.173", "O 2.400 1.258 -0.816", "O 1.557 -1.242 -1.543", "O 0.009 2.609 -1.408", "H -2.197 1.709 0.767", "H -1.776 -0.056 2.056", "H -2.838 -1.321 0.510", "H -0.486 -2.023 2.841", "H 0.756 0.006 2.411", "H 0.573 -1.110 -1.467", "H 0.857 2.161 -1.193", "H 2.511 1.231 0.146", "H 1.778 -1.790 -0.771", "H 2.139 0.335 -1.066", "H -1.565 -0.444 -1.900", "H -0.669 2.095 -0.915"], "saddle 2": ["O 0.352 -0.464 -1.373", "Si 1.119 -0.209 0.103", "Si 2.233 -0.766 2.733", "F 3.046 -0.366 4.189", "O -2.357 1.441 -0.466", "O -0.612 1.809 -2.597", "O 0.088 0.930 0.777", "O -2.294 -1.286 -1.216", "H 0.117 0.339 -1.900", "H 1.098 -1.599 0.629", "H 2.461 0.315 -0.226", "H 3.286 -1.694 2.124", "H 1.324 -1.870 3.275", "H -2.549 0.507 -0.700", "H -1.346 1.794 -1.935", "H -1.039 1.643 -3.451", "H 0.350 1.146 1.688", "H -1.551 1.357 0.091", "H -2.405 -1.903 -0.477", "H -1.322 -1.123 -1.268"], "intermediate 2": ["O 0.291 1.367 1.159", "Si -0.466 2.420 0.139", "Si -1.333 -1.368 1.760", "F -0.608 -2.660 0.854", "O -0.061 2.186 -1.436", "O 2.574 0.154 0.188", "O 1.136 -1.820 -1.113", "O -0.574 -0.222 -2.493", "H -0.236 0.512 1.403", "H -0.006 3.786 0.467", "H -1.932 2.282 0.327", "H -1.482 -2.113 3.085", "H -2.773 -1.581 1.297", "H 1.815 0.632 0.601", "H 1.700 -1.160 -0.642", "H 3.105 -0.167 0.932", "H 0.036 -0.840 -2.006", "H 0.561 -2.194 -0.415", "H -1.468 -0.518 -2.261", "H -0.278 1.304 -1.849"], "saddle 3": ["O 0.513 1.663 -0.338", "Si -0.104 1.529 -1.842", "Si -1.515 0.961 1.846", "F -2.386 -0.385 1.247", "O -0.061 -0.015 -2.434", "O -1.056 -1.873 -0.736", "O 2.499 0.050 0.486", "O 1.304 -2.397 0.554", "H -0.261 1.448 0.546", "H -1.515 2.008 -1.828", "H 0.687 2.330 -2.808", "H -2.670 1.849 2.255", "H -1.114 0.424 3.202", "H -0.231 -2.104 -0.238", "H -1.605 -1.399 -0.083", "H -0.459 -0.717 -1.850", "H 1.801 0.675 0.143", "H 3.217 0.091 -0.163", "H 1.191 -2.619 1.490", "H 1.766 -1.518 0.551"], "the products' complex": ["O 1.249 1.855 -0.918", "Si -0.041 1.563 -1.805", "Si -1.648 0.731 1.930", "F -2.509 -0.272 0.963", "O -0.094 0.057 -2.527", "O -0.921 -1.962 -0.866", "O 2.615 0.079 0.322", "O 1.200 -2.149 0.834", "H -0.229 0.589 1.560", "H -1.312 1.679 -1.012", "H -0.158 2.495 -2.970", "H -2.155 2.098 1.704", "H -1.900 0.281 3.315", "H -0.175 -2.055 -0.219", "H -1.636 -1.552 -0.351", "H -0.378 -0.692 -1.945", "H 2.064 0.778 -0.194", "H 3.374 -0.121 -0.245", "H 0.925 -2.085 1.761", "H 1.728 -1.320 0.663"]}, "run_times": ["search by a learned potential (OrbMol-v2) plus a model of solvation, 2 runs (11 to 20 atoms): 298 to 1,200 s each on 16 vCPUs (AMD EPYC).", "convergence of saddles, with the descents to their ends, by B3LYP-D4 in C-PCM water, in PySCF, 3 runs (20 atoms): 366 to 946 s each on 8 vCPUs (AMD EPYC, Intel Xeon).", "relaxation of the lowest candidates by B3LYP-D4 in C-PCM water, in PySCF, 5 runs (20 atoms): 47 to 290 s each on 8 vCPUs (AMD EPYC).", "vibrations by B3LYP-D4 in C-PCM water, in PySCF, 7 runs (20 atoms): 279 to 418 s each on 16 vCPUs (AMD EPYC, Intel Xeon).", "search by a learned potential (OrbMol-v2) plus a model of solvation, 4 runs (3 to 9 atoms): 10 to 135 s each on 4 vCPUs (AMD EPYC).", "relaxation of the lowest candidates by B3LYP-D4 in C-PCM water, in PySCF, 5 runs (3 to 11 atoms): 16 to 117 s each on 4 vCPUs (AMD EPYC).", "vibrations by B3LYP-D4 in C-PCM water, in PySCF, 5 runs (3 to 11 atoms): 7 to 101 s each on 4 vCPUs (AMD EPYC).", "def2-TZVPD single points in PySCF, in four functionals in SMD water, and in ωB97M-V also in C-PCM and a vacuum, 12 runs (3 to 20 atoms): 18 to 355 s each on 4 vCPUs (AMD EPYC, Intel Xeon)."]}